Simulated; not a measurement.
{"formula": "Ba3Pt2Zn9", "space_group": "Immm", "property": "relaxed structure and formation energy", "method": {"name": "r²SCAN", "program": "dft", "known_error": "On alloys and other crystals with few anions or none in our tests, it missed measured formation enthalpies by 0.05 eV per atom and volumes by 1.5% on average. Its competing phases and elements may have used any of our builds. Put on one zero, their energies agreed within 0.13 meV per atom in nine of ten, but about one magnetic run in fifty ended in another state."}, "notes": ["A learned potential took the relaxation's first steps, and DFT finished it. No distortion of lower symmetry was looked for, except any that an order of spins or orbitals brings, so the crystal may be unstable against one.", "The values with spin–orbit coupling rest on a further run, with no atom moved. All the others leave it out.", "The hull is built from a list of measured and predicted phases of these elements, in the same method. Most of those were relaxed by a learned potential and then loosely by DFT, which in a few left the potential's cell as it was.", "In our tests the cohesive energies of 22 transition metals missed by 0.4 eV per atom on average, and a compound carries its elements' errors in proportion.", "The states at the Fermi level are averaged over about 0.1 eV.", "A label such as Ba1 counts that element's sites, in the structure's order.", "The formation energy is relative to bcc Ba, fcc Pt and hcp Zn.", "Our list of phases has no other structure of this formula, so none was compared."], "values": {"formation_energy_eV_per_atom": -0.358, "energy_above_hull_meV_per_atom": 98, "cohesive_energy_eV_per_atom": 2.55, "band_gap_eV": 0.0, "states_at_fermi_level_per_eV_per_atom": 0.51, "unenhanced_sommerfeld_coefficient_mJ_per_K2_per_mol_of_atoms": 1.2, "density_g_per_cm3": 7.36, "volume_Å3_per_atom": 22.42, "magnetic_order": "none", "formation_energy_with_spin_orbit_eV_per_atom": -0.349, "band_gap_with_spin_orbit_eV": 0.0, "states_at_fermi_level_with_spin_orbit_per_eV_per_atom": 0.51, "dimensions_of_bonding": 3, "is_polar": false, "nearest_neighbours_Å": {"Pt–Zn": 2.53, "Zn–Zn": 2.6, "Ba–Zn": 3.31}, "neighbours": {"Ba1": "12 Zn (4 at 3.46 and 8 at 3.99 Å), 4 Pt at 3.49 Å and 4 Ba (2 at 3.94 and 2 at 4.45 Å)", "Ba2": "12 Zn at 3.31 to 3.45 Å, 2 Pt at 3.74 Å and 1 Ba at 3.94 Å", "Pt": "6 Zn (2 at 2.53 and 4 at 2.63 Å) and 4 Ba (2 at 3.49 and 2 at 3.74 Å) [2 more Zn at 3.60 Å]", "Zn1": "4 Zn at 2.65 Å and 4 Ba at 3.31 Å", "Zn2": "5 Zn at 2.60 to 2.71 Å, 2 Pt at 2.63 Å and 3 Ba (2 at 3.41 and 1 at 3.46 Å)", "Zn3": "1 Pt at 2.53 Å, 5 Zn (1 at 2.60, 2 at 2.71 and 2 at 2.87 Å) and 5 Ba (1 at 3.32, 2 at 3.45 and 2 at 3.99 Å)"}, "lowest_mixture_of_other_formulas": [{"formula": "BaPtZn2", "space_group": "Cmcm", "share_of_atoms": 0.571, "formation_energy_eV_per_atom": -0.602, "structure_is_by_analogy": true}, {"formula": "BaZn5", "space_group": "Cmcm", "share_of_atoms": 0.429, "formation_energy_eV_per_atom": -0.26, "structure_is_from": "the Materials Project"}], "energy_above_that_mixture_meV_per_atom": 98}, "structure": {"cell": {"a": 4.453, "b": 11.031, "c": 12.778}, "sites": [["Ba", "2a", 0, 0, 0], ["Ba", "4i", 0, 0, 0.3081], ["Pt", "4h", 0, 0.2564, 0.5], ["Zn", "2d", 0.5, 0, 0.5], ["Zn", "8l", 0, 0.2906, 0.1024], ["Zn", "8l", 0, 0.3005, 0.306]], "relaxed_in": "r²SCAN", "before_relaxation": {"source": "a calculated one from the Alexandria database", "space_group": "Immm", "cell": {"a": 4.513, "b": 10.989, "c": 13.04}, "sites": [["Ba", "2a", 0, 0, 0], ["Ba", "4i", 0, 0, 0.3106], ["Pt", "4h", 0, 0.251, 0.5], ["Zn", "2d", 0.5, 0, 0.5], ["Zn", "8l", 0, 0.289, 0.1035], ["Zn", "8l", 0, 0.3068, 0.3081]]}}, "notes_on_the_results": {"notes": ["No lower state came from starting with parallel spins."]}, "run_times": {"relaxation_and_ground_state": ["The learned potential PET-MAD, first guess at the structure, which DFT may not use (14 atoms): 12 s on 4 vCPUs (Intel Xeon).", "r²SCAN single point, 2 runs (14 atoms): 22 s (135 k-points, light settings) and 50 s (45 k-points, spin-polarised) on 4 vCPUs (Intel Xeon).", "r²SCAN single point, 3 runs (14 atoms): from 12 s (135 k-points, spin-polarised, light settings) to 23 s (288 k-points) on 16 vCPUs (Intel Xeon), summing to 47 s.", "r²SCAN relaxation, 2 runs (14 atoms, 8 steps): 48 s (135 k-points) and 83 s (288 k-points) on 16 vCPUs (Intel Xeon).", "r²SCAN single point with band energies (14 atoms, 135 k-points, bands at 126 k-points): 36 s on 16 vCPUs (Intel Xeon).", "r²SCAN single point with density of states (14 atoms, 81 k-points, 648-point k-mesh for the density of states): 25 s on 16 vCPUs (Intel Xeon).", "r²SCAN+SOC single point with density of states (14 atoms, 81 k-points, 648-point k-mesh for the density of states): 58 s on 16 vCPUs (Intel Xeon).", "Together these used 85 vCPU-minutes."]}}